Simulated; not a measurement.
{"formula": "RbMgFe2Br8", "space_group": "P1", "property": "relaxed structure and formation energy", "method": {"name": "r²SCAN+U+rVV10 (U = 2.5 eV on Fe)", "program": "dft", "known_error": "On oxides and halides with a U in our tests, it missed measured formation enthalpies by 0.03 eV per atom and volumes by 2% on average. Its competing phases and elements may have used any of our builds. Put on one zero, their energies agreed within 0.13 meV per atom in nine of ten, but about one magnetic run in fifty ended in another state."}, "notes": ["A learned potential took the relaxation's first steps, and DFT finished it. No distortion of lower symmetry was looked for, except any that an order of spins or orbitals brings, so the crystal may be unstable against one.", "The hull is built from a list of measured and predicted phases of these elements, in the same method. Most of those were relaxed by a learned potential and then loosely by DFT, which in a few left the potential's cell as it was.", "The energies of the metals with a U, and of O₂, F₂ and Cl₂, each have a shift that is fitted to measured formation enthalpies.", "A label such as Fe1 counts that element's sites, in the structure's order.", "The formation energy is relative to bcc Rb, hcp Mg, Fe's fitted energy and solid Br₂.", "Our list of phases has no other structure of this formula, so none was compared.", "In our tests on five chlorides and bromides, the gap in r²SCAN with a U was up to 1.5 eV too narrow.", "r²SCAN+U+rVV10 can choose the wrong magnetic order, or give one to a crystal that really has none.", "With a U, an order of the d orbitals can distort a crystal far more than it really does."], "caution": "Some of these results are doubtful; see the notes after them.", "values": {"formation_energy_eV_per_atom": -1.148, "energy_above_hull_meV_per_atom": 63, "band_gap_eV": 0.78, "gap_is_direct": false, "least_direct_gap_eV": 1.5, "density_g_per_cm3": 3.95, "volume_Å3_per_atom": 30.12, "magnetic_order": "ferrimagnetic", "kind_of_order_is_decided_in_this_method": false, "net_moment_μB_per_formula_unit": 1.0, "dimensions_of_bonding": 3, "is_polar": true, "nearest_neighbours_Å": {"Fe–Br": 2.32, "Mg–Br": 2.57, "Rb–Br": 3.68}, "neighbours": {"Rb": "12 Br at 3.68 to 3.92 Å [RbBr₁₂ cuboctahedron]", "Mg": "6 Br at 2.57 to 2.79 Å [MgBr₆ octahedron, angles 83 to 94°]", "Fe1": "4 Br (1 at 2.32 and 3 at 2.38 Å) [FeBr₄ tetrahedron, angles 106 to 113°]", "Fe2": "4 Br at 2.40 to 2.48 Å [FeBr₄ tetrahedron, angles 105 to 112°]", "Br1, Br2, Br3, Br6, Br7 and Br8": "1 Fe at 2.38 to 2.48 Å, 1 Mg at 2.57 to 2.79 Å and 1 Rb at 3.68 to 3.92 Å", "Br4 and Br5": "1 Fe at 2.32 to 2.40 Å and 3 Rb at 3.80 to 3.92 Å"}, "lowest_mixture_of_other_formulas": [{"formula": "Rb3Fe2Br9", "space_group": "P6_3/mmc", "share_of_atoms": 0.389, "formation_energy_eV_per_atom": -1.287, "structure_is_by_analogy": true}, {"formula": "FeBr2", "space_group": "P-3m1", "share_of_atoms": 0.25, "formation_energy_eV_per_atom": -0.838, "structure_is_from": "the Materials Project"}, {"formula": "MgBr2", "space_group": "P-3m1", "share_of_atoms": 0.25, "formation_energy_eV_per_atom": -1.71, "structure_is_from": "the Materials Project"}, {"formula": "FeBr3", "space_group": "R-3", "share_of_atoms": 0.111, "formation_energy_eV_per_atom": -0.658, "structure_is_from": "the Materials Project"}], "energy_above_that_mixture_meV_per_atom": 63}, "structure": {"cell": {"a": 6.631, "b": 6.66, "c": 9.419, "alpha": 90.17, "beta": 90.55, "gamma": 119.67}, "sites": [["Rb", "1a", 0, 0, 0], ["Mg", "1a", 0.0024, 0.0011, 0.5348], ["Fe", "1a", 0.3327, 0.6645, 0.2754], ["Fe", "1a", 0.6709, 0.337, 0.7627], ["Br", "1a", 0.0239, 0.3374, 0.6827], ["Br", "1a", 0.319, 0.9796, 0.6823], ["Br", "1a", 0.3244, 0.3183, 0.3469], ["Br", "1a", 0.329, 0.6614, 0.0288], ["Br", "1a", 0.6588, 0.3228, 0.0175], ["Br", "1a", 0.6686, 0.6869, 0.681], ["Br", "1a", 0.6795, 0.0039, 0.3466], ["Br", "1a", 0.9945, 0.6751, 0.3455]], "relaxed_in": "r²SCAN+U+rVV10 (U = 2.5 eV on Fe)", "before_relaxation": {"source": "a calculated one from the Alexandria database", "space_group": "P-3", "cell": {"a": 6.809, "c": 9.832}, "sites": [["Rb", "1a", 0, 0, 0], ["Mg", "1b", 0, 0, 0.5], ["Fe", "2d", "1/3", "2/3", 0.2646], ["Br", "2d", "1/3", "2/3", 0.0248], ["Br", "6g", 0.0009, 0.3195, 0.3353]]}}, "notes_on_the_results": {"notes": ["The lowest orders lie so close that the rougher and the final runs rank them differently, so the kind of order isn't decided.", "The crystal's relaxation began in space group P-3 with 12 atoms in the primitive cell, and didn't keep that symmetry.", "Through its 6 Br, Mg shares corners with 6 Fe. Through its 4 Br, each Fe shares corners with 3 Mg. That count leaves out Rb.", "Against the structure on which the magnetic orders were first compared, the lowest one's relaxation shifts atoms by up to 0.17 Å.", "Occupations of the d shells' natural orbitals, out of 1 for each spin, with U = 2.5 eV on Fe: Fe2, majority 1.00 × 5 and minority 0.99, 0.11, 0.10, 0.07, 0.05; Fe1, majority 1.00 × 5 and minority 0.28, 0.26 × 2, 0.12 × 2.", "The electrons with a U may settle in several states, and this is the lowest that a search found in this cell. The orbitals with a U have less symmetry than the starting structure, and the atoms were free to follow.", "The band gap runs from the top of the valence bands at the zone-boundary point k = (0, 0, 0.5) in the majority spin to the bottom of the conduction bands at the zone-boundary point k = (0, 0.5, 0) in the other. The least direct gap within one spin lies at the zone-boundary point k = (0, 0, 0.5). Here k is in the reciprocal axes of the conventional cell."]}, "run_times": {"relaxation_and_ground_state": ["The learned potential PET-OMat, first guess at the structure, which DFT may not use (12 atoms): 7 s on 4 vCPUs (Intel Xeon).", "r²SCAN+U+rVV10 single point, 4 runs (12 atoms, 24 k-points, spin-polarised): 72 s to 30 min each on 4 vCPUs (Intel Xeon), summing to 67 min.", "r²SCAN+U+rVV10 single point (12 atoms, 48 k-points, spin-polarised, light settings): 32 s on 16 vCPUs (Intel Xeon).", "r²SCAN+U+rVV10 search for the lowest filling of the orbitals, 4 runs (12 atoms, spin-polarised, light settings): from 2.0 min (12 k-points) to 17 min (9 k-points) on 4 vCPUs (Intel Xeon), summing to 39 min.", "r²SCAN+U+rVV10 single point, 4 runs (12 atoms, spin-polarised): from 35 s (18 k-points, light settings) to 63 s (24 k-points) on 4 vCPUs (Intel Xeon), summing to 3.4 min.", "r²SCAN+U+rVV10 single point, 49 runs: from 6 s (12 atoms, 48 k-points, light settings) to 1.9 min (24 atoms, 60 k-points, spin-polarised) on 16 vCPUs, summing to 18 min.", "r²SCAN+U+rVV10 relaxation, 11 runs (12 atoms, spin-polarised): from 28 s (75 k-points, 5 steps) to 2.5 min (120 k-points, 2 steps) on 16 vCPUs, summing to 14 min.", "r²SCAN+U+rVV10 single point with band energies, 2 runs (12 atoms, 120 k-points, spin-polarised): 41 s (bands at 44 k-points) and 62 s (bands at 196 k-points) on 16 vCPUs.", "Together these used 17 vCPU-hours."]}}